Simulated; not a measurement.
{"formula": "La2NTe", "space_group": "Cccm", "property": "band gap", "method": {"name": "HSE06, without phonons or spin–orbit coupling", "program": "dft", "known_error": "We have no test on such magnets, and in our tests on 44 magnetic insulators of 3d metals HSE06 missed the measured gap by 0.7 eV on average."}, "notes": ["Whether the gap is direct is judged in the zone of the magnetic cell, which is twice as large as the crystal's primitive cell and folds its bands.", "Spin–orbit coupling, which is left out, may narrow or close this gap.", "In our tests on 257 tellurides, it took 0.2 eV off the gap in the median, and up to 0.6.", "HSE06 with spin–orbit coupling isn't set up here for magnets.", "The remaining notes are on the crystal's structure and ground state.", "r²SCAN+rVV10 can choose the wrong magnetic order, or give one to a crystal that really has none."], "caution": "The crystal's structure or ground state is in some doubt; see the notes after the results.", "structure": {"cell": {"a": 5.759, "b": 13.23, "c": 5.953}, "sites": [["La", "8l", 0.2154, 0.9022, 0], ["N", "4a", 0, 0, 0.25], ["Te", "4e", 0.25, 0.25, 0]], "relaxed_in": "r²SCAN+rVV10", "starting_structure": "a calculated one from the Alexandria database"}, "values": {"band_gap_eV": 0.42, "gap_type": "indirect", "least_direct_gap_eV": 0.63, "band_gap_with_spin_orbit_eV": null}, "ground_state": {"method": "r²SCAN+rVV10", "program": "dft", "energy_above_hull_meV_per_atom": 24, "band_gap_eV": 0.25, "band_gap_with_spin_orbit_eV": 0.25, "magnetic_order": "antiferromagnetic"}, "notes_on_the_results": {"notes": ["The remaining notes are on the crystal's structure and ground state.", "The crystal lies 24 meV per atom above another structure of this formula, one built by analogy with a form of La₂BiN, in space group P4/nmm."]}, "run_times": {"this_property": ["HSE06 single point with band energies, 2 runs (16 atoms, 18 k-points, spin-polarised): 42 s (bands at 4 k-points) and 44 s (bands at 7 k-points) on 16 vCPUs (AMD EPYC)."]}}